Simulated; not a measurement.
{"formula": "C15H18N2O3", "space_group": "P-1", "property": "relaxed structure and formation energy", "method": {"name": "r²SCAN+rVV10", "program": "dft", "known_error": "On molecular and organic crystals with hydrogen in our tests, none with a Hubbard U, it put 14 formation energies 0.1 eV per atom below their measured enthalpies, and made volumes 5% too small, on average. Its competing phases and elements may have used any of our builds. Put on one zero, their energies agreed within 0.13 meV per atom in nine of ten, but about one magnetic run in fifty ended in another state."}, "notes": ["The hull is built from a list of measured and predicted phases of these elements, in the same method. Most of those were relaxed by a learned potential and then loosely by DFT, which in a few left the potential's cell as it was.", "The formation energy leaves out zero-point energy, which matters with so much hydrogen, and in our tests those of compounds rich in N–H bonds lay 0.06 to 0.19 eV per atom below their measured enthalpies.", "The cohesive energy is relative to free atoms, and not to free molecules.", "An organic compound can lie far above the hull and still keep, since its bonds change only over high barriers.", "The groups are judged by their atoms' distances, and leave out bonds to metals.", "A label such as C1 counts that element's sites, in the structure's order.", "The formation energy is relative to graphite, H₂ molecules, O₂ molecules and N₂ molecules.", "Our list of phases has no other structure of this formula, so none was compared."], "caution": "Some of these results are doubtful; see the notes after them.", "values": {"formation_energy_eV_per_atom": -0.152, "energy_above_hull_meV_per_atom": 232, "cohesive_energy_eV_per_atom": 4.78, "band_gap_eV": 1.59, "gap_is_direct": true, "least_direct_gap_eV": 1.59, "density_g_per_cm3": 1.44, "volume_Å3_per_atom": 8.32, "magnetic_order": "none", "covalent_groups_of_non_metals_per_formula_unit": {"C15H18N2O3": 1}, "dimensions_of_bonding": 0, "is_polar": false, "nearest_neighbours_Å": {"H–N": 1.04, "C–H": 1.08, "C–O": 1.23, "O–N": 1.27, "C–N": 1.32, "C–C": 1.38}, "neighbours": {"C1, C3, C4 and C5": "1 H at 1.08 Å and 2 C at 1.38 to 1.40 Å (C–C–C 118 to 121°)", "C2, C9 and C13": "2 C at 1.39 to 1.49 Å and 1 N at 1.32 to 1.42 Å", "C6 and C11": "3 H at 1.09 Å and 1 C at 1.53 Å", "C7 and C12": "1 O at 1.23 to 1.35 Å and 2 C at 1.39 to 1.51 Å", "C8 and C15": "2 H at 1.09 to 1.10 Å (106 to 108° apart) and 2 C at 1.49 to 1.54 Å (C–C–C 112 to 117°)", "C10": "4 C (3 at 1.53 and 1 at 1.54 Å)", "C14": "3 H at 1.09 Å and 1 O at 1.43 Å", "H1, H3, H4, H5, H6, H7, H8, H9, H10, H11, H12, H13, H14, H15, H16, H17 and H18": "1 C at 1.08 to 1.10 Å", "H2": "1 N at 1.04 Å, facing 1 O at 1.70 Å (N–H···O 136°)", "O1": "1 N at 1.27 Å", "O2": "1 C at 1.23 Å", "O3": "2 C at 1.35 and 1.43 Å (117° apart)", "N1": "1 H at 1.04 Å and 2 C at 1.32 and 1.42 Å (C–N–C 130°)", "N2": "1 O at 1.27 Å and 1 C at 1.35 Å (O–N–C 119°)"}, "lowest_mixture_of_other_formulas": [{"formula": "NH3·H2O", "space_group": "Pbca", "share_of_atoms": 0.368, "formation_energy_eV_per_atom": -0.675}, {"formula": "C", "share_of_atoms": 0.355}, {"formula": "CH4", "space_group": "I-43m", "share_of_atoms": 0.197, "formation_energy_eV_per_atom": -0.258, "structure_is_from": "the Materials Project"}, {"formula": "H2O", "space_group": "R-3", "share_of_atoms": 0.079, "formation_energy_eV_per_atom": -1.067, "structure_is_from": "the Materials Project"}], "energy_above_that_mixture_meV_per_atom": 232}, "structure": {"cell": {"a": 7.802, "b": 8.518, "c": 10.783, "alpha": 83.66, "beta": 74.15, "gamma": 66.53}, "sites": [["C", "2i", 0.0289, 0.2878, 0.4791], ["C", "2i", 0.0442, 0.8282, 0.3102], ["C", "2i", 0.0888, 0.6922, 0.396], ["C", "2i", 0.1161, 0.0194, 0.6542], ["C", "2i", 0.1872, 0.1374, 0.4407], ["C", "2i", 0.1926, 0.4002, 0.7727], ["C", "2i", 0.2319, 0.003, 0.5287], ["C", "2i", 0.2523, 0.3745, 0.9907], ["C", "2i", 0.3346, 0.7373, 0.1272], ["C", "2i", 0.3369, 0.3051, 0.8531], ["C", "2i", 0.3793, 0.1138, 0.8529], ["C", "2i", 0.3915, 0.3355, 0.0738], ["C", "2i", 0.4004, 0.7255, 0.9895], ["C", "2i", 0.4358, 0.7208, 0.5711], ["C", "2i", 0.477, 0.6631, 0.2068], ["H", "2i", -0.0002, 0.3923, 0.4107], ["H", "2i", 0.07, 0.8637, 0.11], ["H", "2i", 0.0552, 0.3862, 0.8143], ["H", "2i", 0.1469, 0.9182, 0.7248], ["H", "2i", 0.1386, 0.3298, 0.0428], ["H", "2i", 0.2047, 0.571, 0.3635], ["H", "2i", 0.1633, 0.5371, 0.7687], ["H", "2i", 0.1829, 0.5145, 0.988], ["H", "2i", 0.2784, 0.1244, 0.3435], ["H", "2i", 0.2471, 0.3492, 0.6747], ["H", "2i", 0.2503, 0.0901, 0.9042], ["H", "2i", 0.3179, 0.675, 0.6006], ["H", "2i", 0.413, 0.7164, 0.3039], ["H", "2i", 0.4231, 0.0666, 0.7544], ["H", "2i", 0.4637, 0.7543, 0.6564], ["H", "2i", 0.4345, 0.3789, 0.4826], ["H", "2i", 0.4945, 0.0388, 0.9002], ["H", "2i", 0.5122, 0.5244, 0.2143], ["O", "2i", 0.1045, 0.8286, 0.951], ["O", "2i", 0.3293, 0.3563, 0.1908], ["O", "2i", 0.3909, 0.8615, 0.4842], ["N", "2i", 0.1478, 0.8144, 0.1791], ["N", "2i", 0.2866, 0.7635, 0.9066]], "relaxed_in": "r²SCAN+rVV10", "before_relaxation": {"source": "a measured one from the Crystallography Open Database", "space_group": "P-1", "cell": {"a": 8.044, "b": 8.934, "c": 10.93, "alpha": 83.28, "beta": 73.76, "gamma": 65.51}, "sites": [["C", "2i", 0.0265, 0.2873, 0.4851], ["C", "2i", 0.0475, 0.8192, 0.3064], ["C", "2i", 0.0869, 0.6897, 0.3908], ["C", "2i", 0.1046, 0.0318, 0.6585], ["C", "2i", 0.1763, 0.14, 0.4479], ["C", "2i", 0.2081, 0.3943, 0.7707], ["C", "2i", 0.2166, 0.0116, 0.5345], ["C", "2i", 0.2615, 0.3769, 0.9863], ["C", "2i", 0.3331, 0.7356, 0.127], ["C", "2i", 0.347, 0.3042, 0.8524], ["C", "2i", 0.3874, 0.1219, 0.8556], ["C", "2i", 0.3939, 0.3332, 0.0705], ["C", "2i", 0.4011, 0.7262, 0.9904], ["C", "2i", 0.4183, 0.7378, 0.5758], ["C", "2i", 0.4708, 0.6687, 0.2071], ["H", "2i", 0.0024, 0.3776, 0.4245], ["H", "2i", 0.0843, 0.8442, 0.1088], ["H", "2i", 0.0875, 0.3817, 0.8079], ["H", "2i", 0.1321, 0.9401, 0.7195], ["H", "2i", 0.1623, 0.3456, 0.0312], ["H", "2i", 0.1852, 0.5836, 0.3628], ["H", "2i", 0.1884, 0.5106, 0.7608], ["H", "2i", 0.2078, 0.4976, 0.9775], ["H", "2i", 0.2521, 0.1239, 0.37], ["H", "2i", 0.2573, 0.3504, 0.6855], ["H", "2i", 0.2703, 0.1041, 0.9057], ["H", "2i", 0.3063, 0.7008, 0.6127], ["H", "2i", 0.413, 0.7193, 0.2893], ["H", "2i", 0.4333, 0.0756, 0.772], ["H", "2i", 0.4413, 0.7732, 0.6485], ["H", "2i", 0.4731, 0.3435, 0.4785], ["H", "2i", 0.4891, 0.0589, 0.8976], ["H", "2i", 0.4989, 0.5484, 0.2174], ["O", "2i", 0.113, 0.8273, 0.9521], ["O", "2i", 0.3314, 0.3506, 0.1858], ["O", "2i", 0.3693, 0.8711, 0.4893], ["N", "2i", 0.15, 0.8031, 0.1756], ["N", "2i", 0.2939, 0.767, 0.9077]]}}, "measured": ["Measured at 295 K: a = 8.044 Å, b = 8.934 Å, c = 10.930 Å, α = 83.28°, β = 73.76° and γ = 65.51° (Journal of the American Chemical Society, 2000; COD 4116206). The relaxed volume is 7.9% smaller. In the measured cell, the relaxed fractional coordinates put every atom but H within 0.16 Å of its measured place, and every H within 0.34 Å. A measured place of H is often rough, above all where it was found with X-rays, which hardly see H and put it too near the atom that it is bonded to."], "notes_on_the_results": {"notes": ["DFT reaches this structure both by itself and after a learned potential has taken the relaxation's first steps. No distortion of lower symmetry was looked for, except any that an order of spins or orbitals brings, so the crystal may be unstable against one.", "Its volume ends 8% smaller than in the measured structure from which it began. The calculation leaves out thermal and zero-point expansion.", "The strongest bonds, judged by their lengths, form separate C₁₅H₁₈O₃N₂ groups, and the shortest contact between those is H–H at 2.20 Å. Between atoms other than H it is O–O at 2.87 Å.", "No moments survive from a start with parallel spins.", "The band gap is direct, at the zone-boundary point k = (0, 0, 0.5). Here k is in the reciprocal axes of the conventional cell.", "In our tests on crystals of molecules, so narrow a gap in r²SCAN+rVV10 was typically 25 to 40% narrower than HSE06's, which may itself be too narrow."]}, "run_times": {"relaxation_and_ground_state": ["The learned potential PET-MAD, first guess at the structure, which DFT may not use (76 atoms): 77 s on 4 vCPUs (AMD EPYC).", "r²SCAN+rVV10 single point, 2 runs (76 atoms, 18 k-points, spin-polarised): 22 to 30 s each on 16 vCPUs (Intel Xeon).", "r²SCAN+rVV10 relaxation, 4 runs (76 atoms): from 18 s (18 k-points, 2 steps) to 42 s (12 k-points, 13 steps) on 16 vCPUs, summing to 1.9 min.", "r²SCAN+rVV10 single point with band energies, 2 runs (76 atoms, 18 k-points): 8 s (bands at 7 k-points) and 21 s (bands at 94 k-points) on 16 vCPUs (AMD EPYC).", "Together these used 56 vCPU-minutes."]}}